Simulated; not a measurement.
{"formula": "Ta3Co5B2", "space_group": "P4/mbm", "property": "magnetic ground state among collinear orders", "method": {"name": "r²SCAN", "program": "dft", "known_error": "On metals of V to Ni other than oxides and halides in our tests, it told rightly whether a magnet has a net moment or is an antiferromagnet in 82 of 96, made strong magnets' net moments 14% too large on average, and gave moments to 13 of 22 that have no magnetic order. Its competing phases and elements may have used one too. Put on one zero, their energies agreed within 0.13 meV per atom in nine of ten, but about one magnetic run in fifty ended in another state."}, "notes": ["The moments are spins alone, and a site's is that within a sphere whose radius is about 0.4 of its atom's shortest bond.", "A label such as Ta1 counts that element's sites, in the structure's order.", "The values with spin–orbit coupling rest on a further run, with no atom moved and the spins started along c. All the others leave it out.", "r²SCAN puts the magnetic metals Cr, Fe and Co too low in energy beside many of their compounds, so one that has been made can seem unstable, most of all where that element is among its competing phases.", "r²SCAN can give a metal moments that are too large, or that the real one lacks, and can choose the wrong order."], "caution": "Some of these results are doubtful; see the notes after them.", "structure": {"cell": {"a": 8.777, "c": 2.987}, "sites": [["Ta", "2a", 0, 0, 0], ["Ta", "4g", 0.1758, 0.6758, 0], ["Co", "2c", 0, 0.5, 0.5], ["Co", "8j", 0.0682, 0.2226, 0.5], ["B", "4g", 0.3819, 0.8819, 0]], "relaxed_in": "r²SCAN", "starting_structure": "a calculated one from the Materials Project"}, "values": {"magnetic_order": "antiferromagnetic", "kind_of_order_is_decided_in_this_method": true, "net_moment_μB_per_formula_unit": 0.0, "site_moments_μB": {"Ta1": [0.05, -0.05, 0.0], "Ta2": [0.18, -0.18, 0.0], "Co1": [0.94, -0.94], "Co2": [1.23, -1.23]}, "with_spin_orbit": {"sizes_of_spin_moments_μB": {"Ta": {"from": 0.0, "to": 0.18}, "Co": {"from": 0.93, "to": 1.23}}}, "without_it_on_the_same_k_points": {"sizes_of_spin_moments_μB": {"Ta": {"from": 0.0, "to": 0.18}, "Co": {"from": 0.94, "to": 1.23}}}, "list_of_orders": [{"order": "the ground state's order (spins opposed in none of the Co1–Co2 pairs at 2.51 Å, none of the Co2–Co2 pairs at 2.89 Å and half of the Co1–Co1 pairs at 2.98 Å)", "energy_meV_per_magnetic_atom": -4.0}, {"order": "parallel spins", "energy_meV_per_magnetic_atom": 0}, {"order": "spins opposed in none of the Co1–Co2 pairs at 2.51 Å, none of the Co2–Co2 pairs at 2.89 Å and all of the Co1–Co1 pairs at 2.98 Å", "energy_meV_per_magnetic_atom": 19.6}, {"order": "spins opposed in all of the Co1–Co2 pairs at 2.51 Å, all of the Co2–Co2 pairs at 2.89 Å and none of the Co1–Co1 pairs at 2.98 Å", "energy_meV_per_magnetic_atom": 63}]}, "ground_state": {"method": "r²SCAN", "program": "dft", "energy_above_hull_meV_per_atom": 39}, "notes_on_the_results": {"notes": ["By their coarse meshes of k-points, the list's energies can be several meV off.", "Spins are parallel out to 2.89 Å, and opposed in half of the Co1–Co1 pairs at 2.99 Å and in half of the Co2–Co2 pairs at 2.99 Å. The spins form (001) layers 3.0 Å apart, two up and two down.", "This is the lowest state found from 18 collinear starts. The list's distances and energies, per Co, are from rougher runs with fewer k-points, on the structure relaxed from parallel spins. With the two compared states relaxed and with the full k-points, this state lies 5.8 meV per Co below parallel spins. The list leaves out further states, from +54 up.", "In its magnetic order, a distortion shifts atoms by up to 0.03 Å, which is averaged out in the structure that is given."]}}